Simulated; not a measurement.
{"formula": "ScNi4Au", "space_group": "F-43m", "property": "magnetocrystalline anisotropy and orbital moments", "method": {"name": "r²SCAN with spin–orbit coupling, by second variation with a local stand-in for r²SCAN's exchange–correlation kernel in the spins' response", "program": "dft", "known_error": "We haven't tested its orbital moments against measurements."}, "notes": ["Orbital moments are means over a site's atoms, within atomic spheres, in second variation, and positive where parallel to the atom's spin.", "The finest k-mesh has 512 points, with 55 empty bands and a smearing of 0.1 eV."], "caution": "The crystal's structure or ground state is in some doubt; see the notes after the results.", "structure": {"cell": {"a": 6.764}, "sites": [["Sc", "4a", 0, 0, 0], ["Ni", "16e", 0.6246, 0.6246, 0.6246], ["Au", "4c", 0.25, 0.25, 0.25]], "relaxed_in": "r²SCAN", "starting_structure": "a calculated one from the Materials Project"}, "values": {"anisotropy_constant_MJ_per_m3": null, "spin_magnetisation_T": 0.19, "orbital_moments_μB": {"spins along a": {"Ni": 0.029}}}, "ground_state": {"method": "r²SCAN", "program": "dft", "energy_above_hull_meV_per_atom": 0, "magnetic_order": "ferromagnetic", "kind_of_order_is_decided_in_this_method": false}, "notes_on_the_results": {"notes": ["Spin–orbit coupling is added to the collinear state by second variation. In r²SCAN the spin moments within atomic spheres are Sc −0.10, Ni 0.40 μB.", "The crystal and its order are cubic, so to second order in the coupling no direction is favoured. The fourth-order constant that is left isn't calculated. In a metal it is usually some hundredths of a MJ/m³, but can be much more where an atom has a large orbital moment.", "The remaining notes are on the crystal's structure and ground state.", "The magnetic order is undecided, since the lowest states are too close to rank with confidence. DFT often gives a metal weak moments that the real one lacks, so this one's may not be real."]}, "run_times": {"this_property": ["r²SCAN single point with force-theorem magnetic anisotropy (6 atoms, 8×8×8 k-mesh, spin-polarised): 22 s on 4 vCPUs (AMD EPYC)."]}}